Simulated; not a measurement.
{"material": "amorphous C₄₅H₄₅B₁₀ at 2.194 g/cm³", "nominal_atomic_percent": {"B": 10.0, "C": 45.0, "H": 45.0}, "how_its_cells_were_made": "Learned potentials (NEPs) cooled 6 melts of about 147 atoms (starting temperature 4000 K) at 8.8 to 560 K/ps, at the stated density. Of several coolings of each, the amorphous one of lowest energy was annealed by the learned potential PET-MAD. The amorphous ones were 6 from NEP89. VASP, in r²SCAN+rVV10 without spin, then relaxed each glass's atoms at 0 K. Springs hindered gas molecules from forming while it was hot. The density is an input. So fast a quench leaves far more dangling bonds than a real film has, and the composition may really crystallise or unmix.", "cell": "Number 4 of 6. One cell's values scatter about the glass's.", "atoms_in_the_cell": {"B": 15, "C": 65, "H": 65}, "structure": {"method": "A learned potential's quench, last relaxed in r²SCAN+rVV10 by our DFT code.", "cubic_cell_side_angstrom": 9.139, "positions_angstrom": {"B": [[5.63, 4.91, 5.98], [3.7, 7.2, 1.03], [4.81, 6.83, 8.74], [2.39, 1.2, 1.87], [3.53, 7.98, 7.57], [6.41, 5.14, 4.53], [3.69, 3.2, 0.24], [5.5, 4.03, 2.12], [0.95, 4.28, 1.28], [1.53, 7.24, 2.33], [4.68, 9.0, 6.92], [0.58, 0.5, 3.04], [3.83, 4.56, 5.93], [4.49, 2.51, 6.25], [4.55, 6.29, 6.18]], "C": [[6.3, 7.4, 8.83], [8.78, 4.12, 4.71], [7.97, 2.76, 1.85], [6.27, 8.97, 4.95], [2.82, 0.75, 0.48], [6.21, 1.18, 8.52], [4.41, 7.25, 4.89], [4.45, 2.74, 4.71], [3.49, 1.54, 2.86], [3.43, 4.75, 0.12], [8.46, 8.11, 1.39], [1.18, 6.7, 6.38], [0.86, 1.48, 1.89], [1.48, 5.53, 4.4], [0.57, 3.98, 5.83], [7.89, 5.13, 1.99], [2.56, 4.24, 1.3], [3.73, 0.47, 5.24], [0.39, 2.88, 2.02], [0.27, 8.2, 2.57], [5.19, 5.46, 1.81], [2.15, 7.28, 0.84], [1.5, 0.43, 7.04], [1.92, 8.69, 0.16], [4.88, 8.62, 5.32], [0.52, 7.74, 5.53], [5.01, 3.75, 6.98], [0.19, 1.01, 7.58], [5.92, 2.67, 4.27], [6.56, 0.94, 5.99], [2.84, 5.54, 8.08], [5.08, 2.99, 1.07], [1.4, 5.25, 5.91], [0.61, 0.92, 4.56], [6.36, 3.91, 3.56], [2.62, 8.7, 5.01], [4.35, 5.78, 0.68], [2.29, 6.54, 3.63], [7.07, 6.56, 4.29], [3.54, 1.63, 4.31], [3.01, 7.52, 4.5], [2.68, 2.01, 8.7], [0.65, 5.07, 9.03], [3.86, 1.19, 6.62], [8.32, 8.13, 5.86], [2.0, 8.38, 7.85], [7.35, 7.36, 6.68], [3.71, 4.02, 4.48], [7.09, 7.72, 5.23], [0.21, 5.2, 2.34], [1.09, 7.17, 7.78], [4.49, 8.09, 2.05], [6.71, 0.16, 3.53], [7.31, 3.88, 2.49], [6.55, 2.28, 5.65], [6.66, 8.13, 7.64], [1.3, 9.07, 5.52], [7.38, 3.91, 7.65], [3.88, 6.5, 7.53], [6.29, 0.33, 7.34], [1.64, 6.23, 8.79], [2.54, 4.74, 6.82], [2.55, 1.54, 7.23], [6.41, 3.46, 6.62], [0.44, 4.98, 3.77]], "H": [[8.12, 9.07, 1.0], [6.06, 6.08, 1.71], [5.47, 1.94, 8.35], [8.83, 7.52, 0.57], [5.87, 0.6, 0.23], [2.22, 6.93, 6.19], [8.42, 3.17, 4.35], [2.13, 2.36, 6.66], [4.85, 4.15, 7.97], [8.11, 6.37, 4.05], [6.99, 6.57, 8.96], [1.72, 2.48, 8.93], [7.52, 0.86, 3.57], [7.82, 2.82, 0.77], [7.89, 4.65, 5.11], [0.46, 1.11, 0.96], [5.35, 1.98, 1.31], [0.62, 3.12, 3.05], [8.02, 3.12, 8.02], [5.82, 3.32, 0.33], [8.26, 0.01, 6.14], [4.78, 5.85, 2.75], [0.54, 7.38, 4.53], [0.38, 1.72, 8.38], [7.17, 1.61, 8.79], [0.9, 8.97, 0.33], [4.16, 4.67, 3.76], [8.85, 7.77, 3.39], [7.1, 8.43, 3.06], [7.41, 5.98, 2.39], [5.99, 1.87, 3.59], [8.04, 4.68, 7.26], [4.93, 6.81, 4.05], [1.05, 1.9, 4.64], [5.94, 0.51, 2.87], [3.1, 5.98, 3.17], [8.8, 1.56, 6.81], [8.72, 1.11, 4.87], [6.62, 6.93, 3.38], [0.2, 3.57, 6.74], [3.86, 0.48, 0.39], [0.75, 4.43, 8.16], [8.8, 5.5, 8.94], [5.35, 7.62, 2.49], [6.85, 4.36, 8.48], [2.59, 2.0, 4.66], [7.57, 7.6, 1.72], [5.83, 5.91, 6.68], [3.03, 4.5, 2.24], [7.76, 5.16, 0.92], [4.17, 7.96, 9.1], [4.43, 1.17, 2.51], [2.7, 3.81, 4.15], [0.43, 6.25, 2.06], [7.6, 1.79, 2.16], [3.89, 8.47, 2.86], [4.89, 8.96, 1.55], [1.32, 3.27, 5.49], [2.68, 3.12, 1.35], [6.31, 8.0, 0.59], [3.53, 2.59, 2.6], [7.62, 6.35, 6.9], [2.25, 3.76, 7.15], [0.07, 7.45, 8.04], [8.67, 0.26, 7.99]]}}, "density": {"method": "It's an input.", "g_per_cm3": 2.19}, "pressure": {"method": "The static pressure at that density, in r²SCAN+rVV10 by our DFT code.", "known_error": "It was within 1.5 GPa of VASP's in 19 films. It depends on the quench, and isn't a prediction of a deposited film's stress.", "caution": "Some of these results are doubtful; see the notes after them.", "gpa": 22.0, "notes_on_the_results": {"caution": ["At this density the quenched network is strongly compressed, so the values below aren't those of a film that is free of stress."]}}, "thermal_conductivity": {"method": "Calculated by the harmonic theory of Allen and Feldman, in r²SCAN+rVV10 without spin, by our plane-wave PAW DFT code. That relaxed the cell's atoms again at its volume, to 0.003 eV/Å, and found its force constants by perturbation theory, at 500 eV and the k-point (¼, ¼, ¼). They were interpolated to 4×4×4 wavevectors. The long-ranged forces of the Born charges are left out in this cell, where the filled and empty levels at that k-point, which may be a defect's, lie within 0.5 eV, and the levels there are smeared by 0.05 eV. A mode's diffusivity sums its couplings to the others by the heat flux, and we gave that sum's delta function a Gaussian's standard deviation of 2.5 meV, which is four spacings of the lower half of the modes. The modes have Bose–Einstein statistics, and the structure is frozen at every temperature. Anharmonicity, the long free paths of sound waves, any electrons' heat and a film's interfaces are left out.", "known_error": "It failed its check, and can read far too low. For 17 films of silicon nitride, silicon and carbon at room temperature, it gave a median 0.7 of the measured value, and 0.4 to 1.0 for eight in ten. It told them apart no better than one constant does. Hydrogenated silicon came out at a third of the measured value, and a bulk diamond-like carbon at under a tenth. Three carbon films read 0.8 to 1.5 at room temperature, and 0.4 to 0.9 at 100 K.", "cautions": ["Some of these results are doubtful; see the notes after them."], "at_300_k_w_per_m_k": 1.3, "along_x_y_and_z_at_300_k_w_per_m_k": [1.17, 1.46, 1.26], "by_temperature_w_per_m_k": {"100 K": 0.395, "150 K": 0.671, "200 K": 0.918, "250 K": 1.13, "300 K": 1.3, "400 K": 1.55, "500 K": 1.72, "600 K": 1.84}, "notes_on_the_results": {"cautions": ["In this cell, halving or doubling the Gaussian changes the value at 100 K by 23%."]}}, "run_times": ["r²SCAN+rVV10 relaxation, perturbation theory and Allen–Feldman sums in our DFT code (145 atoms): 441 s on 16 vCPUs (AMD EPYC)."]}